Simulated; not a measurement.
{"property": "core-level binding energies and their shifts (XPS)", "surface": "bare GaN(10-10)", "species": "BCl3 (boron trichloride), after a reaction on the surface. It is split into BCl2 (bonded to the surface's N) and Cl (bonded to the surface's Ga). Within the adsorbate 1 B–Cl bond opened.", "structure_from": "r²SCAN+rVV10 in our DFT code relaxed it, after a search with a learned potential. That search was for the whole adsorbate and met this product on the way, so other products may lie lower, and the barrier to it wasn't calculated. In that functional it lies at -3.29 eV from the clean slab and the free adsorbate.", "series": ["Core levels of the products of the adsorption of chlorinating gases on bare GaN(10-10), changing the gas", "Core levels of the products of the adsorption of BCl3 on the bare nonpolar faces of hexagonal semiconductors, changing the compound", "Core levels of the products of the adsorption of BCl3 on GaN(10-10), changing how the surface is ended"], "slab": "The slab was cut from the bulk crystal, with 4 bilayers and a bare, relaxed back. The lowest 2 are held. Here its cell has 48 Ga, 48 N, B and 3 Cl in all, on 0.99 nm², which makes 1.01 of the added species per nm².", "definition": "A binding energy is the energy that takes one electron out of that atom's core shell, with the other electrons relaxed and the nuclei held, as in the main line of an X-ray photoelectron spectrum (XPS). It counts from the clean face's vacuum level, with the substrate's own lines held where they are on the clean face, as spectra are aligned in practice. A measured spectrum counts from the sample's Fermi level, and so lies several eV lower, so it's the distances between the lines here, the substrate's included, that compare with one. A shift is this line less the other, so that a positive one is a higher binding energy. Its initial-state part is the change in the depth of the shell's Kohn–Sham level without a hole, and its final-state part is the rest, which is negative where the hole is better screened. Satellites, multiplets and vibrations are left out.", "method": "Plane-wave PAW DFT in VASP 6.6.1, in r²SCAN, HSE06 and PBEsol, all on that one structure, with a cutoff of 450 eV, real-space projectors, Gaussian smearing of 0.05 eV, the Γ point, and the Coulomb kernel cut off across the vacuum. The PAW files are Ga_d, N_GW, B and Cl_GW. Each energy is the difference of two self-consistent total energies, with and without the hole (ΔSCF). The hole is spherical and has no spin, and the rest of the core is frozen. The runs have no spin. The electron leaves the slab. Our own classical correction turns the thin slab, with a hole in every cell, into a thick solid with one hole. It treats the hole as a charge in a layered dielectric (after Komsa and Pasquarello, Phys. Rev. Lett. 110, 095505, 2013), whose permittivity is the slab's own answer to a field in r²SCAN. With a hole the bands' fillings are held, with few or no empty bands, so VASP's warnings of too few bands and of their order are expected. The energy is minimised until a step gains under 3 meV, or for at most 16 steps (twice, if those still gain over 30), in PBEsol from the ground state's orbitals, and then in each other functional from the last one's. That aims at the state which grows out of the ground state, though where the hole pulls an empty level down, electrons can drift into it. Charges are Bader's, from critic2, and count the hole's own. They're only a rough guide to a shift, since a hole makes its atom's basin swell, and the border between two atoms of one element moves easily. So a species' gain of Bader electrons overstates what the hole draws from the slab, most of all where its atom is bonded to the surface. A bond here is a distance within about 0.4 Å of the sum of two covalent radii.", "scale": "The calculation gives only differences, so each functional is made to match one measured line of each element, which no shift depends on: B 1s at 199.98 eV in BCl3 gas (as given by Beach, 1985); Cl 2p3/2 at 207.39 eV in HCl gas (as given by Beach, 1985); Ga 2p3/2 at 1116.4 eV from the Fermi level in gallium (as given by the X-Ray Data Booklet), with HSE06 made to match r²SCAN on GaMe3 gas instead; N 1s at 405.52 eV in NH3 gas (as given by Jana and Herbert, 2023). ", "known_errors": "Our lab check was on OH, water and small molecules on oxides, half of them on TiO₂. r²SCAN missed 14 measured shifts between two lines of one element in one sample by 0.30 eV on average, or 11% of their mean size (HSE06 by 0.31 eV and PBEsol by 0.29 eV), and by 1.1 at most, and had the right sign in 14 of the 14 of 0.2 eV or more. It missed 4 distances between lines of unlike elements by 0.34 eV on average, or 0.16% (HSE06 by 0.26 eV and PBEsol by 0.53 eV), and by 0.5 at most. That met our own marks. It had no case like this one, with such a species on this sort of substrate, so these values' errors may be larger. The scale of Ga is set in a metallic crystal, and carries over to other materials less well. On such scales r²SCAN's binding energies of gases were off from measurements by -0.1 to +0.1 eV for Sn, -1.2 to -0.3 eV for Ti, -1.1 to -0.3 eV for Cr, +0.3 to +0.4 eV for Fe and +0.2 to +0.9 eV for Co (at most 0.3%), and no other element was tested. A distance between such a line and another element's has that error too, and shifts between like compounds should be surer. On the molecules by which we chose the PAW files, r²SCAN's shifts differed on average from those of all-electron PySCF, whose whole core relaxes, by 0.10 eV for B (3%; 5 molecules; 0.12 eV in the final-state part alone), 0.09 eV for Cl (3%; 7 molecules; 0.03 eV in the final-state part alone), 0.04 eV for Ga (2%; 4 molecules; 0.29 eV in the final-state part alone) and 0.04 eV for N (1%; 8 molecules; 0.02 eV in the final-state part alone). In tests on a few insulators and semiconductors, a line moved by 0.03 eV on average and 0.16 at most with the holes twice as far apart, at the same coverage (21 holes, in PBEsol); by 0.03 eV on average and 0.10 at most with a thicker slab (9 holes, in PBEsol); by 0.01 eV on average and 0.08 at most with a finer k-mesh (15 holes, in PBEsol); by 0.03 eV on average and 0.13 at most with a cutoff of 600 eV and exact projectors (9 holes, in r²SCAN). Between our thin slabs of one compound, the distance of the substrate's own lines from each other varies by up to about 0.4 eV (0.7 in SrTiO₃). No shift of a surface species from a free molecule was checked against measurements, and such a one also has the error of the face's vacuum level. The lines are for this coverage, and include the field of the species in the other cells. In three PBEsol tests outside metals, a quarter of the coverage moved a line by 0.14 to 0.37 eV, or 14 to 27% of the species' change to the vacuum level. A line also depends on its structure: bonds 0.02 Å shorter moved one molecule's Hf 4f by 0.22 eV.", "substrate": {"about": "Its own lines are of a hole on one atom near the clean slab's middle, which is only 5 Å under its outermost atoms, moved by their initial-state shifts to the mean of that element's atoms there.", "binding_energy_eV": {"Ga 2p3/2": {"r²SCAN": 1121.56, "HSE06": 1121.52, "PBEsol": 1121.49}, "N 1s": {"r²SCAN": 401.79, "HSE06": 401.79, "PBEsol": 402.08}}, "electronic_permittivity_in_the_slab's_middle_in_r²SCAN": 5.9, "change_of_the_vacuum_level_from_the_clean_face's_in_r²SCAN_eV": 0.37}, "lines": [{"line": "B 1s", "atom": "B1", "which_is": "B in BCl2, bonded to 2 Cl, and to N of the surface", "atoms_like_it_with_itself": 1, "bond_lengths_ang": {"Cl": [1.79, 1.79], "surface N": [1.4]}, "height_over_the_clean_face's_outermost_heavy_atom_ang": 1.4, "doubt": "Its energy was slow to settle, probably as electrons drifted into a level that the hole pulls down. So every functional's value may include some or all of that transfer, and a measured line may be split, or lie higher. ", "binding_energy_eV": {"r²SCAN": 197.62, "HSE06": 197.68, "PBEsol": 197.62}, "shifts": [{"from": "free BCl3's B bonded to 3 Cl", "eV": {"r²SCAN": -2.36, "HSE06": -2.3, "PBEsol": -2.36}, "initial-state_part_in_r²SCAN_eV": -0.36, "final-state_part_in_r²SCAN_eV": -2.0}], "in_r²SCAN": {"bader_charge_without_and_with_the_hole_e": [2.11, 0.9], "species'_gain_of_bader_electrons_with_the_hole": 0.95, "correction_for_the_hole's_images_already_included_eV": 3.26}}, {"line": "Cl 2p3/2", "atom": "Cl2", "which_is": "Cl, bonded to Ga of the surface", "atoms_like_it_with_itself": 1, "bond_lengths_ang": {"surface Ga": [2.18]}, "height_over_the_clean_face's_outermost_heavy_atom_ang": 2.2, "binding_energy_eV": {"r²SCAN": 202.88, "HSE06": 202.8, "PBEsol": 202.95}, "shifts": [{"from": "free BCl3's Cl bonded to B", "eV": {"r²SCAN": -4.0, "HSE06": -4.09, "PBEsol": -3.92}, "initial-state_part_in_r²SCAN_eV": -2.18, "final-state_part_in_r²SCAN_eV": -1.82}], "in_r²SCAN": {"bader_charge_without_and_with_the_hole_e": [-0.64, 0.08], "species'_gain_of_bader_electrons_with_the_hole": 0.25, "correction_for_the_hole's_images_already_included_eV": 3.45}}, {"line": "Cl 2p3/2", "atom": "Cl3", "which_is": "Cl in BCl2, bonded to B", "atoms_like_it_with_itself": 2, "bond_lengths_ang": {"B": [1.79]}, "height_over_the_clean_face's_outermost_heavy_atom_ang": 2.4, "binding_energy_eV": {"r²SCAN": 205.68, "HSE06": 205.69, "PBEsol": 205.63}, "shifts": [{"from": "free BCl3's Cl bonded to B", "eV": {"r²SCAN": -1.19, "HSE06": -1.2, "PBEsol": -1.23}, "initial-state_part_in_r²SCAN_eV": 0.66, "final-state_part_in_r²SCAN_eV": -1.85}], "in_r²SCAN": {"bader_charge_without_and_with_the_hole_e": [-0.67, 0.03], "species'_gain_of_bader_electrons_with_the_hole": 0.26, "range_of_the_like_atoms'_initial-state_shifts_from_this_one_eV": [0.0, 0.11], "correction_for_the_hole's_images_already_included_eV": 3.45}}, {"line": "Ga 2p3/2", "atom": "Ga4", "which_is": "surface Ga bonded to 3 N, and to Cl of the species", "atoms_like_it_with_itself": 1, "bond_lengths_ang": {"N": [1.87, 1.98, 1.99], "species Cl": [2.18]}, "height_over_the_clean_face's_outermost_heavy_atom_ang": 0.1, "binding_energy_eV": {"r²SCAN": 1121.55, "HSE06": 1121.52, "PBEsol": 1121.47}, "shifts": [{"from": "the substrate's own line", "eV": {"r²SCAN": -0.01, "HSE06": 0.01, "PBEsol": -0.03}, "initial-state_part_in_r²SCAN_eV": -0.22, "final-state_part_in_r²SCAN_eV": 0.21}], "in_r²SCAN": {"bader_charge_without_and_with_the_hole_e": [1.62, 1.93], "correction_for_the_hole's_images_already_included_eV": 3.18}}, {"line": "N 1s", "atom": "N5", "which_is": "surface N bonded to 3 Ga, and to B of the species", "atoms_like_it_with_itself": 1, "bond_lengths_ang": {"Ga": [1.94, 2.01, 2.03], "species B": [1.4]}, "height_over_the_clean_face's_outermost_heavy_atom_ang": 0.0, "binding_energy_eV": {"r²SCAN": 402.97, "HSE06": 403.01, "PBEsol": 403.15}, "shifts": [{"from": "the substrate's own line", "eV": {"r²SCAN": 1.18, "HSE06": 1.22, "PBEsol": 1.07}, "initial-state_part_in_r²SCAN_eV": 0.65, "final-state_part_in_r²SCAN_eV": 0.53}], "in_r²SCAN": {"bader_charge_without_and_with_the_hole_e": [-1.89, -1.52], "correction_for_the_hole's_images_already_included_eV": 3.19}}], "agreement_of_the_functionals": {"shifts_whose_sign_they_agree_on": 4, "shifts_whose_sign_they_disagree_on": 0, "other_shifts_within_0.1_eV_of_zero_in_one_or_more": 1, "their_mean_span": "0.09 eV, or 5% of the shifts' mean size"}, "clean_face's_top_atoms'_binding_energies_in_r²SCAN_eV": ["N bonded to 3 Ga, 0.0 Å deep: 400.98", "Ga bonded to 3 N, 0.3 Å deep: 1122.21", "Ga bonded to 4 N, 0.8 Å deep: 1121.22", "N bonded to 4 Ga, 0.9 Å deep: 402.21"], "structure": {"about": "In Å, with z along the outward normal. The atoms with lines are numbered, and the rest of the species and the slab's nearest atoms follow.", "cell_ang": [[10.845, 0.0, 0.0], [-4.937, 9.095, 0.0], [0.0, 0.0, 22.0]], "atoms": ["B1 0.00 0.00 0.00", "Cl2 4.26 -0.85 0.79", "Cl3 0.61 -1.31 1.07", "Ga4 3.82 -0.25 -1.25", "N5 0.13 -0.17 -1.38", "Cl -0.75 1.42 0.77", "N 2.89 1.37 -1.36", "Ga 1.07 -1.86 -1.57", "N 5.53 -0.16 -2.24", "N 2.79 -1.65 -2.22", "Ga -1.66 -0.36 -2.27", "Ga 1.31 1.22 -2.28", "Ga -1.48 2.82 -1.54", "Ga 4.01 2.64 -2.15", "N -1.26 -0.90 -4.10", "N 1.51 0.60 -4.11", "N 0.28 2.85 -2.27", "Ga 6.55 1.29 -1.59", "N -2.65 -1.65 -1.35", "N -0.03 -3.20 -2.24", "N -2.50 1.36 -2.25", "Ga -4.38 -1.85 -2.12", "Ga 5.22 0.42 -4.09", "Ga 2.47 -1.09 -4.10", "Ga -7.14 -3.38 -2.14", "N -5.43 -3.22 -1.40"]}, "run_times": ["the ground state of a slab in VASP, in PBEsol and then r²SCAN and then HSE06, with its answer to a field (100 atoms): 2,386 s on 16 vCPUs (AMD EPYC).", "a core hole of a slab in VASP, in PBEsol and then r²SCAN and then HSE06, 5 runs (100 atoms): 1,034 to 1,588 s each on 16 vCPUs (AMD EPYC, Intel Xeon)."]}